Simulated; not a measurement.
{"series": "The residual resistivity of aluminides with Ge on sites of Al, about 12 for each 100 of all the crystal's sites", "what_changes": "the host", "about": "These values are gathered from the members' own records, and the series may have further members that aren't given here. A pair of members is compared in the methods that have both. The methods disagree on it if two put it in opposite orders, each by more than any stated margin, and it's otherwise too close to tell if one is within that margin. Signs are counted likewise. A percentage is null where the mean size is within the margin. Agreement between methods doesn't show that they're right.", "quantities": [{"quantity": "the residual resistivity, in µΩ·cm", "methods_and_checks": ["The Kubo–Greenwood formula on plane-wave DFT in VASP, with our own extrapolation from an added scattering rate η to none, in three random supercells of about 200 sites, with their atoms at rest after relaxations by a learned potential and then PBEsol. The cells' scatter leaves a value unsure by several per cent or more, in all the methods alike, so close members' order is unsure. We didn't calculate whether a crystal would hold so much disorder. We compared about 680 of our results with about 3 defects for each 100 sites, in PBEsol, with the dilute limit by another method and program, which they needn't match exactly. In hosts with ample carriers, about 530 defects with no spin gave a median of 0.99 times that limit, with four fifths between 0.78 and 1.22 times, and all between 0.3 and 2.5. Another 70 weak scatterers, whose limit is under 5 µΩ·cm, gave 0.8 to 2.3 times, and 34 that were run with spin 0.2 to 1.9. In semimetals and other hosts with few carriers, 46 gave 0.1 to 3.3 times. That leaves out the cases that we call unresolved and ten whose guests lay in another place, and no larger amount was compared. The functionals share these errors, so their spread is no bound on them. This method narrowly passed its lab check on crystals. r²SCAN (or PBEsol, for three with moments) was off by a factor of 1.32 on average, where our limit for passing is 1.35, against the measured residual resistivities of 21 crystals with 2 to 26% of vacancies or solutes. It gave 0.6 to 1.3 times the measured value, but 3.5 times for one nitride whose perfect crystal is unstable. It put in the right order all ten pairs that differ only in amount, and whose measured values differ by over 20%. None had interstitials or exchanged atoms, and none was of NiAl, TiN, Ru, Mo, Rh or Ir."], "members": [{"member": "Al3Sc (L12), with 12.0 for each 100 of all its sites, which is 16% of its Al sites", "r²SCAN": 24.3, "PBEsol": 24.2, "LDA": 24.5}, {"member": "CuAl2 (θ phase), with 11.9 for each 100 of all its sites, which is 18% of its Al sites", "r²SCAN": 14.8, "PBEsol": 13.2, "LDA": 13.1}, {"member": "NiAl (CsCl type), with 11.8 for each 100 of all its sites, which is 24% of its Al sites", "r²SCAN": 6.5, "PBEsol": 6.6, "LDA": 6.9}, {"member": "RuAl (CsCl type), with 11.8 for each 100 of all its sites, which is 24% of its Al sites", "r²SCAN": 4.4, "PBEsol": 4.0, "LDA": 4.0}], "agreement": {"margin": 2.0, "all methods": {"on_each_member's_sign": {"agree": 4, "disagree": 0}, "on_each_pair's_order": {"agree": 6, "disagree": 0}}, "PBEsol against r²SCAN": {"on_each_member's_sign": {"agree": 4, "disagree": 0}, "on_each_pair's_order": {"agree": 6, "disagree": 0}, "mean_difference": -0.5, "mean_absolute_difference_as_percent_of_the_mean_size": 4.4, "mean_absolute_difference_in_changes_between_members_as_percent_of_their_mean_size": 7.9}, "LDA against r²SCAN": {"on_each_member's_sign": {"agree": 4, "disagree": 0}, "on_each_pair's_order": {"agree": 6, "disagree": 0}, "mean_difference": -0.375, "mean_absolute_difference_as_percent_of_the_mean_size": 5.4, "mean_absolute_difference_in_changes_between_members_as_percent_of_their_mean_size": 10.1}}}]}